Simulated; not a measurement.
{"formula": "Ba2MnMoO6", "space_group": "Fm-3m", "property": "refractive index and optical absorption", "method": {"name": "r²SCAN+U by independent particles, moved to HSE06's gap, without excitons, local fields, phonons or spin–orbit coupling", "program": "dft", "known_error": "We have no test on magnets, and in our tests on 54 other crystals with direct gaps over 1.2 eV, it missed the refractive index measured below the gap by 3% on average."}, "notes": ["In a magnet one shift for all transitions is crude, and those within an ion's own shell, which colour many such crystals, are missing.", "The onsets share the error of HSE06's gap. In our tests on 44 magnetic insulators of 3d metals, HSE06 missed the measured gap, mostly an edge of absorption, by 0.7 eV on average, and was usually too wide.", "The remaining notes are on the crystal's structure and ground state.", "In our tests on oxides of divalent Mn or Ni, the gap in r²SCAN with a U was mostly too narrow, by up to 1.8 eV.", "r²SCAN+U can choose the wrong magnetic order, or give one to a crystal that really has none."], "caution": "Some of these results are doubtful; see the notes after them.", "structure": {"cell": {"a": 8.202}, "sites": [["Ba", "8c", 0.25, 0.25, 0.25], ["Mn", "4a", 0, 0, 0], ["Mo", "4b", 0.5, 0.5, 0.5], ["O", "24e", 0.2653, 0, 0]], "relaxed_in": "r²SCAN+U (U = 1.7 eV on Mn and 2.7 eV on Mo)", "starting_structure": "a measured one from the Crystallography Open Database"}, "values": {"refractive_index_at_long_wavelengths": 2.25, "electronic_permittivity": 5.08, "refractive_index_at_589_nm": 2.37, "abbe_number": null, "onset_of_direct_absorption_at_1_per_μm_eV": 2.66, "onset_above_band_gap_eV": 0.28, "onset_of_direct_absorption_at_10_per_μm_eV": 3.92, "direct_absorption_at_589_nm_per_μm": 0, "efficiency_of_an_ideal_solar_cell_0.5_μm_thick_by_direct_absorption_percent": 7.2}, "ground_state": {"method": "r²SCAN+U", "program": "dft", "energy_above_hull_meV_per_atom": 0, "magnetic_order": "antiferromagnetic"}, "notes_on_the_results": {"notes": ["Every transition is moved up by 0.85 eV, which makes the least direct gap 2.38 eV, as in HSE06. That is also its band gap.", "The transition across r²SCAN+U's least direct gap is forbidden or nearly so: its Kane energy 2|p|²/m is under 0.01 eV. The first transition at that point whose mean Kane energy is 1 eV or more lies 2.00 eV higher.", "The polarisations' onsets lie close together: their spread, from where one reaches 1 per μm to where all do, is 0.05 eV.", "Up to 9 eV, the mean ε₂, smoothed, has peaks of 0.70 at 2.9 eV, 10 at 5.1 eV and 3.5 at 6.5 eV.", "The index rises by 0.1298 from 656 to 486 nm, for an Abbe number of 10.5, which doesn't count, since the crystal absorbs at or near those wavelengths.", "Sunlight (AM1.5G) offers 7.8 mA/cm² above the band gap of 2.38 eV, of which a film 500 nm thick on a mirror, with no reflection at its front, absorbs 3.8. With only the radiative loss of a perfect absorber with that gap, a film's efficiency would be 7.2%.", "The order of its spins splits polarisations that the given structure makes alike, so the spread of the onsets is unsure, and the birefringence may owe something to that order."]}, "run_times": {"this_property": ["HSE06 single point with band energies (20 atoms, 36 k-points, bands at 1 k-point, spin-polarised): 3.3 min on 16 vCPUs (Intel Xeon).", "r²SCAN+U single point with independent-particle optics, 2 runs (20 atoms, 256 k-points, spin-polarised): 30 s (1 k-point for the optics, 69 empty bands) and 11 min (100 empty bands) on 16 vCPUs (AMD EPYC).", "Together these used 4.0 vCPU-hours."]}}